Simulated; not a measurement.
{"formula": "NaScGe2Cl8", "space_group": "P-1", "property": "relaxed structure and formation energy", "method": {"name": "r²SCAN+rVV10", "program": "dft", "known_error": "On layered crystals in our tests, it missed measured formation enthalpies by 0.08 eV per atom and volumes by 1.9% on average. Its competing phases and elements may have used any of our builds. Put on one zero, their energies agreed within 0.13 meV per atom in nine of ten, but about one magnetic run in fifty ended in another state."}, "notes": ["The hull is built from a list of measured and predicted phases of these elements, in the same method. Most of those were relaxed by a learned potential and then loosely by DFT, which in a few left the potential's cell as it was.", "In our tests the cohesive energies of 22 transition metals missed by 0.4 eV per atom on average, and a compound carries its elements' errors in proportion.", "A label such as Cl1 counts that element's sites, in the structure's order.", "Our list of phases has no other structure of this formula, so none was compared.", "The gap of a halide in r²SCAN+rVV10 is typically 25 to 35% too narrow, by our tests."], "structure": {"cell": {"a": 5.895, "b": 6.716, "c": 7.819, "alpha": 92.37, "beta": 93.9, "gamma": 92.91}, "sites": [["Na", "1a", 0, 0, 0], ["Sc", "1b", 0, 0, 0.5], ["Ge", "2i", 0.4789, 0.5671, 0.2539], ["Cl", "2i", 0.2156, 0.1756, 0.2912], ["Cl", "2i", 0.2113, 0.6894, 0.4563], ["Cl", "2i", 0.2866, 0.1084, 0.7467], ["Cl", "2i", 0.2601, 0.6506, 0.0166]], "relaxed_in": "r²SCAN+rVV10", "before_relaxation": {"source": "a calculated one from the Alexandria database", "space_group": "P-1", "cell": {"a": 6.169, "b": 6.729, "c": 8.072, "alpha": 92.54, "beta": 91.19, "gamma": 93.19}, "sites": [["Na", "1a", 0, 0, 0], ["Sc", "1b", 0, 0, 0.5], ["Ge", "2i", 0.4673, 0.5558, 0.2529], ["Cl", "2i", 0.2032, 0.175, 0.2856], ["Cl", "2i", 0.2313, 0.6989, 0.4677], ["Cl", "2i", 0.2569, 0.1361, 0.734], ["Cl", "2i", 0.2782, 0.6614, 0.0244]]}}, "values": {"formation_energy_eV_per_atom": -1.637, "energy_above_hull_meV_per_atom": 41, "cohesive_energy_eV_per_atom": 3.63, "band_gap_eV": 3.14, "gap_is_direct": false, "least_direct_gap_eV": 3.19, "density_g_per_cm3": 2.68, "volume_Å3_per_atom": 25.68, "magnetic_order": "none", "dimensions_of_bonding": 2, "is_polar": false, "nearest_neighbours_Å": {"Ge–Cl": 2.29, "Sc–Cl": 2.44, "Na–Cl": 2.72}, "neighbours": {"Na": "6 Cl (2 at 2.72, 2 at 2.79 and 2 at 2.87 Å) [NaCl₆ octahedron, angles 77 to 103°]", "Sc": "6 Cl (2 at 2.44, 2 at 2.51 and 2 at 2.53 Å) [ScCl₆ octahedron]", "Ge": "5 Cl (3 at 2.29 to 2.52 and 2 at 3.02 to 3.06 Å) [1 more Cl at 3.39 Å]", "Cl1": "1 Sc at 2.44 Å, 1 Na at 2.72 Å and 1 Ge at 3.02 Å", "Cl2": "1 Ge at 2.46 Å and 1 Sc at 2.51 Å (Ge–Cl–Sc 136°)", "Cl3": "1 Ge at 2.52 Å, 1 Sc at 2.53 Å and 1 Na at 2.79 Å", "Cl4": "2 Ge at 2.29 and 3.06 Å and 1 Na at 2.87 Å"}, "shortest_distances_of_other_pairs_Å": {"Na–Sc": 3.91, "Ge–Ge": 3.98}, "lowest_mixture_of_other_formulas": [{"formula": "GeCl4", "space_group": "P2_1/c", "share_of_atoms": 0.417, "formation_energy_eV_per_atom": -1.155, "structure_is_from": "the Materials Project"}, {"formula": "Na3ScCl6", "space_group": "P2_1/c", "share_of_atoms": 0.278, "formation_energy_eV_per_atom": -2.299, "structure_is_from": "the Materials Project"}, {"formula": "ScCl3", "space_group": "R-3", "share_of_atoms": 0.222, "formation_energy_eV_per_atom": -2.51, "structure_is_from": "the Materials Project"}, {"formula": "Ge", "share_of_atoms": 0.083}], "energy_above_that_mixture_meV_per_atom": 41}, "notes_on_the_results": {"notes": ["DFT reaches this structure both by itself and after a learned potential has taken the relaxation's first steps. No distortion of lower symmetry was looked for, except any that an order of spins or orbitals brings, so the crystal may be unstable against one.", "Through its 6 Cl, Na shares edges with 2 Sc, and corners with 8 Ge. Through its 6 Cl, Sc shares edges with 2 Na, and corners with 6 Ge. Through its 5 Cl, Ge shares an edge with 1 Ge, and corners with 4 Na and 3 Sc.", "The strongest bonds, judged by their lengths, form layers, and the shortest contact between those is Ge–Cl at 3.02 Å.", "The formation energy is relative to bcc Na, hcp Sc (ferromagnetic in r²SCAN+rVV10, unlike the real metal; the moments lower that metal by about 40 meV per Sc atom), diamond Ge and Cl₂ molecules.", "No moments survive from a start with parallel spins.", "The band gap is indirect, from the zone-boundary point k = (0, 0.5, 0) to the zone-boundary point k = (−0.5, 0.5, 0.5). The least direct gap lies at the zone-boundary point k = (0.5, 0, −0.5). Here k is in the reciprocal axes of the conventional cell."]}, "run_times": {"relaxation_and_ground_state": ["The learned potential PET-MAD, first guess at the structure, which DFT may not use (12 atoms): 12 s on 4 vCPUs (Intel Xeon).", "r²SCAN+rVV10 single point, 2 runs (12 atoms, spin-polarised): 9 s (32 k-points) and 17 s (36 k-points) on 16 vCPUs (Intel Xeon).", "r²SCAN+rVV10 relaxation, 4 runs (12 atoms): from 7 s (24 k-points, 2 steps) to 18 s (32 k-points, 11 steps) on 16 vCPUs (Intel Xeon), summing to 46 s.", "r²SCAN+rVV10 single point with band energies, 2 runs (12 atoms, 32 k-points): 6 s (bands at 68 k-points) and 12 s (bands at 132 k-points) on 16 vCPUs (Intel Xeon).", "Together these used 25 vCPU-minutes."]}}